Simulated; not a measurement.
{"material": "amorphous Si₆₅La₁₈Ti₁₁Zr₆ oxide", "nominal_atomic_percent": {"La": 6.19, "O": 65.64, "Si": 22.34, "Ti": 3.78, "Zr": 2.06}, "how_its_cells_were_made": "The learned potential PET-MAD-S 1.6 cooled 6 melts of about 98 atoms (starting temperature 3800 to 4400 K) at 83 to 96 K/ps, with its pressure corrected to DFT's, to 45% of their starting temperature, and then to 300 K in a few ps. VASP, in r²SCAN+rVV10 without spin, then relaxed each glass's atoms and volume at 0 K. Springs kept the hot anions from pairing. So fast a quench leaves more disorder than a real glass has, and the composition may really crystallise or unmix.", "cell": "Number 3 of 6. One cell's values scatter about the glass's.", "atoms_in_the_cell": {"La": 6, "O": 65, "Si": 22, "Ti": 4, "Zr": 2}, "structure": {"method": "A learned potential's quench, last relaxed in r²SCAN+rVV10 by our DFT code.", "cubic_cell_side_angstrom": 11.149, "positions_angstrom": {"La": [[1.57, 6.39, 10.21], [4.0, 7.14, 3.16], [9.92, 9.53, 9.4], [1.53, 1.21, 7.09], [4.82, 2.91, 1.87], [3.84, 4.72, 6.48]], "O": [[0.96, 7.27, 6.27], [8.87, 2.49, 8.52], [1.44, 6.74, 3.75], [3.68, 11.1, 6.46], [1.14, 8.74, 10.45], [8.31, 10.28, 5.08], [10.63, 7.66, 2.25], [2.78, 3.13, 2.83], [0.51, 0.18, 9.07], [7.18, 2.28, 10.48], [8.67, 6.79, 0.99], [10.34, 5.9, 5.01], [1.79, 4.93, 5.6], [4.59, 0.48, 1.81], [3.82, 6.3, 0.92], [5.79, 6.71, 10.3], [9.23, 0.11, 7.42], [10.24, 9.17, 6.56], [1.57, 9.74, 6.69], [6.61, 0.14, 6.74], [10.52, 6.89, 9.17], [9.78, 5.14, 2.67], [5.34, 1.01, 4.48], [9.18, 10.0, 0.29], [5.98, 3.35, 5.82], [6.18, 6.94, 1.79], [7.04, 2.67, 3.3], [3.51, 2.5, 7.86], [7.08, 8.64, 6.84], [7.87, 0.53, 1.98], [5.35, 4.59, 3.62], [4.71, 9.23, 2.34], [5.65, 9.45, 5.01], [7.75, 9.05, 2.25], [8.16, 6.94, 3.62], [8.71, 2.97, 1.28], [4.51, 2.79, 10.27], [3.24, 2.54, 5.44], [0.17, 5.75, 0.59], [3.94, 8.59, 7.27], [3.73, 9.85, 11.13], [9.59, 1.88, 3.46], [5.86, 4.54, 0.66], [5.51, 6.39, 7.73], [7.95, 6.48, 8.81], [2.88, 4.66, 9.12], [7.8, 10.8, 9.4], [1.89, 8.77, 2.11], [9.62, 2.74, 5.94], [1.97, 2.21, 10.0], [0.29, 2.9, 7.79], [10.55, 1.98, 10.7], [9.29, 4.67, 10.18], [6.27, 4.39, 9.01], [3.15, 9.11, 4.73], [6.01, 1.93, 8.27], [0.79, 2.46, 4.63], [9.65, 4.85, 7.61], [6.39, 10.18, 0.42], [0.33, 9.02, 4.34], [1.22, 0.24, 0.45], [10.69, 0.39, 5.34], [7.97, 4.65, 4.69], [4.72, 6.68, 5.31], [2.5, 0.63, 3.85]], "Si": [[6.42, 5.99, 9.01], [9.06, 5.64, 4.03], [6.92, 9.94, 5.86], [5.39, 6.05, 0.59], [10.43, 1.94, 4.79], [6.01, 2.91, 9.58], [7.87, 10.26, 1.16], [0.51, 8.77, 5.92], [9.57, 10.58, 6.03], [0.8, 6.07, 5.16], [6.57, 3.87, 4.37], [0.74, 1.17, 10.34], [3.16, 3.09, 9.34], [3.16, 9.58, 6.28], [2.35, 2.24, 4.07], [7.7, 7.45, 2.14], [10.14, 6.26, 1.52], [9.92, 3.25, 7.48], [8.31, 2.0, 2.49], [9.4, 5.75, 8.94], [0.77, 8.11, 3.07], [4.91, 10.22, 1.04]], "Ti": [[1.96, 9.74, 0.47], [5.43, 7.79, 6.53], [8.99, 2.94, 10.63], [7.71, 0.88, 8.28]], "Zr": [[4.22, 10.74, 3.78], [5.03, 1.58, 6.37]]}}, "density": {"method": "The volume that VASP's r²SCAN+rVV10 gave after the learned potential's quench.", "known_error": "It was 4% from the measured density (root mean square) in 45 oxide glasses and dense films.", "g_per_cm3": 3.43}, "thermal_conductivity": {"method": "Calculated by the harmonic theory of Allen and Feldman, in r²SCAN+rVV10 without spin, by our plane-wave PAW DFT code. That relaxed the cell's atoms again at its volume, to 0.003 eV/Å, and found its force constants by perturbation theory, at 500 eV and Γ. They were interpolated to 4×4×4 wavevectors, with the long-ranged forces of the Born charges. A mode's diffusivity sums its couplings to the others by the heat flux, and we gave that sum's delta function a Gaussian's standard deviation of 1.4 meV, which is four spacings of the lower half of the modes. The modes have Bose–Einstein statistics, and the structure is frozen at every temperature. Anharmonicity, the long free paths of sound waves, any electrons' heat and a film's interfaces are left out.", "known_error": "It usually reads low, and it failed its check on films. For about 55 bulk oxide glasses at room temperature, it gave a median 0.8 of the measured value, and 0.65 to 1.1 for eight in ten. About a quarter of those were measured as diffusivities, which we multiplied by our own heat capacities. For 19 oxide and nitride films the median was 0.8 too, but that range was 0.5 to 1.6, and it predicted the changes between one laboratory's films no better than assuming none. In–Zn and In–Ga–Zn oxides read 0.45 to 0.75, and no oxide of Hf or Zr could be checked. Other temperatures are nearly unchecked, and the cold values can be much lower still, as Si₃N₄'s was at 100 K.", "cautions": ["Some of these results are doubtful; see the notes after them."], "at_300_k_w_per_m_k": 0.697, "along_x_y_and_z_at_300_k_w_per_m_k": [0.798, 0.692, 0.602], "by_temperature_w_per_m_k": {"100 K": 0.376, "150 K": 0.502, "200 K": 0.588, "250 K": 0.65, "300 K": 0.697, "400 K": 0.763, "500 K": 0.804, "600 K": 0.831}, "notes_on_the_results": {"cautions": ["In this cell, some interpolated modes away from Γ are imaginary, and are left out."]}}, "dielectric_response": {"method": "Perturbation theory in r²SCAN+rVV10 by our DFT code, on a shifted 2×2×2 mesh, with the ions' part from the harmonic modes at Γ. One soft mode can dominate that part in a cell.", "known_error": "These weren't themselves checked against measurements. In 356 oxide cells both constants were a median 2% above those of a method in VASP, whose static constant erred by about 25% against measured oxides. That one was 1.6 to 1.8 times too high for five of nine films with much La or Zr, and only 0.4 to 0.6 of the four highest measured constants, those of Nb₂O₅, SrTa₂O₆, LaLuO₃ and a bismuth borate.", "electronic_dielectric_constant": 2.89, "static_dielectric_constant": 9.71, "mean_born_charges_e": {"La": 3.95, "O": -1.88, "Si": 3.37, "Ti": 3.83, "Zr": 4.45}}, "run_times": ["r²SCAN+rVV10 relaxation, perturbation theory with a field and Allen–Feldman sums in our DFT code (99 atoms): 477 s on 16 vCPUs (AMD EPYC)."]}